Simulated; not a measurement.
{"property": "binding energies and charge levels of a defect pair", "host": "zinc-blende InP", "formula": "InP", "space_group": "F-43m", "defect": "S on a site of P next to Sn on a site of In", "symbol": "S_P–Sn_In", "method": "The defects' values and the gaps are calculated by DFT, and not measured. The main ones are the hybrid HSE06's, with r²SCAN's beside them where those were obtained. The program is the DFT code, a plane-wave PAW code, at 420 eV, with one mean-value k-point in each supercell. In every functional the cell is held at r²SCAN's lattice, and the host's sites and the distances between them are r²SCAN's. At each charge r²SCAN relaxed many starts in the small cell (sites, bonds made or broken, spins and random moves), and the best of those in the main cell. HSE06 then relaxed the best few at the charges that might be stable, with further starts where a carrier might settle on one atom. In the main cell the lowest states' energies add r²SCAN's change from that k-point to a 2×2×2 mesh. Charged cells have Kumagai and Oba's correction (Phys. Rev. B 89, 195205), by our own code, with the static permittivity. Band edges are the perfect crystal's in the same functional, a hybrid's from a coarse mesh plus r²SCAN's change to a fine one, and they aren't shifted to the measured gap. As a check of the size, r²SCAN's lowest structures were relaxed again in the large cell. There is no spin–orbit coupling, dispersion term or vibrational energy. Each run's spin is collinear and fixed. Open shells with no net spin were tried only on dangling bonds in a covalent crystal, or where some moments had turned over by themselves. Holes on separate anions were mostly tried only with parallel spins, so their net spin is undecided.", "known_error": "Against 60 measured levels of pairs, most of them in Si and none a deep one in an oxide, this method's HSE06 missed by 0.09 eV on average and by at most 0.42, so close levels or spins may be in the wrong order, and 14 of the 60 came out metastable or at or beyond a band's edge. Against 18 measured binding energies HSE06 missed by 0.21 eV on average and by at most 0.74, nearly always binding too strongly. Other functionals' values weren't checked against measurements. Levels in wide-gap oxides and nitrides are probably less sure, since they move with the share of exact exchange. The large cell moved about 95% of r²SCAN's levels and bindings by 0.09 eV or less, though it tends to move a layered host's further. Searching 61 defects again, with three times the random moves, found a lower state in HSE06 for 5 of them, by 0.2 to 0.5 eV, and at 7 of 183 stable charges.", "definitions": "The two parts are nearest neighbours of their kinds of site, and an interstitial lies beside its partner or on an atom beside it. A binding energy is the separate parts' energy less the pair's, so it's positive where they attract. At a fixed charge the parts share it in the cheapest way that their counted states allow, which may leave a hole (h⁺) or an electron (e⁻) to the crystal. At a given Fermi level each has its own stable charge, and electrons come and go at that level. A neutral defect is the lowest of its neutral state and its charged ones with their carriers given to the crystal, at the band's edge or self-trapped. Each charge has the lowest sites, shape and spin that were found for it, so a level may join states on unlike sites. Levels are thermodynamic. Stable charges, structures and unlabelled values are HSE06's. A level at or just beyond an edge is of a localised state, and may lie inside the real gap, above all where HSE06's is too narrow. Another functional's values are for the same charges, from its own valence band, and may lie outside its own gap. They're left out where no such state was obtained in it, or its lowest isn't counted. A state isn't counted if a carrier has over 30% of its weight spread on the far half of the atoms, so shallow, hydrogen-like levels are missing, and such a donor or acceptor shows as charged across the gap. Nor is one in which the host breaks down at an extreme charge, by joining its anions with more holes than the parts bring or by further atoms leaving their sites, though most that have a milder charge's shape do count, as do most pairs with v_O at +2. Such states weren't searched in full. A state's energy is its cell's less the perfect cell's, with its electrons exchanged at the valence band's top and no reservoir for its atoms. Its nearest atoms are in Å from its middle. An atom's moment is the spin in its share of the cell, which can be a neighbour's dangling bond's. A small v is a vacancy.", "notes_with_values_in_HSE06_unless_they_name_another_method": [], "band_gap_eV": {"HSE06": 1.35, "r2SCAN": 1.03}, "binding_energies": {"at_fixed_charge": [{"reaction": "S_P(+1) + Sn_In(+1) → S_P–Sn_In(+2)", "binding_eV": {"HSE06": -0.57, "r2SCAN": -0.55, "r2SCAN_in_the_large_cell": -0.55}}, {"reaction": "S_P(+1) + Sn_In(+1) + 2 e⁻ → S_P–Sn_In(0)", "binding_eV": {"HSE06": -0.08}}], "by_fermi_level_in_HSE06": [{"fermi_level": "the valence band's top", "reaction": "S_P(+1) + Sn_In(+1) → S_P–Sn_In(+2)", "binding_eV": {"HSE06": -0.57}}, {"fermi_level": "mid-gap", "reaction": "S_P(+1) + Sn_In(+1) → S_P–Sn_In(+2)", "binding_eV": {"HSE06": -0.57}}, {"fermi_level": "the conduction band's bottom", "reaction": "S_P(+1) + Sn_In(+1) + 2 e⁻ → S_P–Sn_In(0)", "binding_eV": {"HSE06": -0.08}}], "between_neutral_defects_in_HSE06": {"binding_eV": {"HSE06": -0.08}, "with_their_carriers_in_the_crystal": ["S_P(+1)", "Sn_In(+1)"]}, "further_apart_in_r2SCAN": {"charge": 2, "about": "Some pairings beyond nearest neighbours, on the nearest pair's kinds of site, each relaxed once at its spin, with no search. A negative energy means that it's bound more strongly.", "pairings": [{"sites_apart_Å": 4.9, "energy_above_the_nearest_pair_eV": {"r2SCAN": -0.33}}]}}, "stable_charges_in_HSE06": [2, 0], "charge_transition_levels": [{"transition": "(+2/0)", "above_valence_band_eV": {"HSE06": 1.11, "r2SCAN": 0.85, "r2SCAN_in_the_large_cell": 0.85}, "below_conduction_band_in_HSE06_eV": 0.24}], "levels_of_metastable_charges_between": [{"transition": "(+2/+1)", "above_valence_band_eV": {"HSE06": 1.12, "r2SCAN": 0.83, "r2SCAN_in_the_large_cell": 0.83}, "below_conduction_band_in_HSE06_eV": 0.23}, {"transition": "(+1/0)", "above_valence_band_eV": {"HSE06": 1.09, "r2SCAN": 0.87, "r2SCAN_in_the_large_cell": 0.86}, "below_conduction_band_in_HSE06_eV": 0.26}], "parts_alone": {"S_P": {"stable_charges_in_HSE06": [1], "charge_transition_levels": []}, "Sn_In": {"stable_charges_in_HSE06": [1], "charge_transition_levels": []}}, "states": [{"method": "HSE06, with r²SCAN's change to the finer mesh in its energy", "charge": 2, "stable_for_fermi_levels_eV": [0.0, 1.11], "net_spin_μB": 0, "structure": "One S lies on a 4-fold site of P, with 1 Sn at 2.57 Å and 3 In at 2.72 Å. One Sn lies on a 4-fold site of In, with 3 P at 2.52 Å and 1 S at 2.57 Å. Those two atoms are 2.57 Å apart.", "energy_eV": {"HSE06": -574.154}, "of_which_Kumagai_Oba_correction_eV": 0.363, "nearest_atoms": ["S -0.74 0.74 -0.74", "Sn 0.74 -0.74 0.74", "P 2.16 -2.16 -0.79", "P -0.79 -2.16 2.16", "P 2.16 0.79 2.16", "In -2.34 -0.77 -2.34", "In 0.77 2.34 -2.34", "In -2.34 2.34 0.78"]}, {"method": "HSE06, with r²SCAN's change to the finer mesh in its energy", "charge": 1, "stable_for_fermi_levels_eV": null, "net_spin_μB": 1, "structure": "One S lies 0.31 Å from a 4-fold site of P, with 3 In at 2.59 Å and 1 Sn at 2.88 Å. One Sn lies on a 4-fold site of In, with 3 P at 2.58 Å and 1 S at 2.88 Å. Those two atoms are 2.88 Å apart. Its largest moments, in μB, are 0.29 on Sn, 0.17 on S, 0.11 on P, 0.11 on P and 0.11 on P.", "energy_eV": {"HSE06": -573.033}, "of_which_Kumagai_Oba_correction_eV": 0.095}, {"method": "HSE06, with r²SCAN's change to the finer mesh in its energy", "charge": 0, "stable_for_fermi_levels_eV": [1.11, 1.35], "net_spin_μB": 0, "structure": "One S lies 0.94 Å from a 4-fold site of P, with 3 In at 2.52 Å. One Sn lies on a 4-fold site of In, with 3 P at 2.64 to 2.65 Å and 1 S at 3.25 Å. Those two atoms are 3.25 Å apart.", "energy_eV": {"HSE06": -571.94}, "of_which_Kumagai_Oba_correction_eV": 0, "nearest_atoms": ["S 0.94 0.95 0.93", "Sn -0.94 -0.95 -0.93", "In 2.00 2.00 -1.09", "In -1.09 2.00 2.00", "In 1.99 -1.08 1.99", "P -2.59 -2.58 0.31", "P 0.31 -2.58 -2.59", "P -2.58 0.31 -2.58", "P 0.42 3.44 3.44", "P 3.44 3.44 0.41", "P 3.44 0.42 3.44"], "next_state_found": {"method": "HSE06", "higher_by_eV": {"HSE06": 0.41}, "net_spin_μB": 0, "structure": "One S lies on a 4-fold site of P, with 3 In at 2.56 Å. One Sn lies between the sites, with 3 P at 2.58 Å and 3 In at 3.22 Å. A 4-fold site of In is empty, 2.57 Å from the S and 1.37 Å from the Sn. Those two atoms are 3.95 Å apart."}}], "search": {"charges_tried": [-2, -1, 0, 1, 2, 3, 4], "r2SCAN_relaxations_in_the_small_cell": 315, "r2SCAN_relaxations_in_the_main_cell": 27, "HSE06_relaxations": 9}, "host_crystal": {"lattice": "relaxed in r²SCAN", "primitive_cell_Å": ["2.9536 -2.9536 0.0000", "-2.9536 0.0000 -2.9536", "2.9536 2.9536 0.0000"], "atoms_Å": ["In 0.0000 0.0000 0.0000", "P 1.4768 -1.4768 -1.4768"], "static_permittivity_in_r2SCAN_xx_yy_zz": [12.7, 12.7, 12.7], "supercells": {"small": {"atoms": 64, "nearest_image_Å": 11.8}, "main": {"atoms": 216, "nearest_image_Å": 17.7, "matrix": [[-3, -6, -3], [-3, 0, 3], [-3, 0, -3]], "k_point": [0.23, -0.23, -0.25]}, "large": {"atoms": 512, "nearest_image_Å": 23.6}}}, "run_times": ["search of many r²SCAN relaxations, four at a time, in the small cell, 11 runs (64 atoms): 807 to 1,784 s each on 16 vCPUs (AMD EPYC).", "r²SCAN relaxation, in the main cell, 29 runs: 4 to 19 s each on one H100.", "HSE06 band edges, in the primitive cell (2 atoms): 10 s on 32 vCPUs (AMD EPYC).", "r²SCAN band edges, in the primitive cell, 2 runs (2 atoms): 5 to 24 s each on 32 vCPUs (AMD EPYC).", "HSE06 relaxation, in the main cell, 10 runs: 12 to 45 s each on one H100.", "r²SCAN single point, in the main cell on 2×2×2 k-points, 12 runs: 8 to 15 s each on one H100.", "r²SCAN single point, in the main cell, 3 runs: 4 to 6 s each on one H100.", "r²SCAN relaxation, in the large cell, 4 runs: 12 to 33 s each on one H100."]}